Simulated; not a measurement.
{"formula": "SrLaAgTeS2", "space_group": "Cmcm", "property": "orbital make-up of the electronic states", "method": {"name": "r²SCAN+rVV10, with Löwdin's projections of the states", "program": "our DFT code", "known_error": "In our tests on 61 crystals, our DFT code and VASP agreed within 0.05 eV on a centre and 1 point on a share nine times in ten, but another choice of orbitals often changes a share by 10 to 60% of itself, and typically moves a centre by 0.1 eV, or by 0.3 for an early metal's d and 0.7 for a metal's p."}, "notes": ["Our DFT code projects the states on free atoms' orbitals, made orthogonal by Löwdin's method, and our own script averages over energy, so counts and shares are approximate.", "A shell's centre is the mean energy of the middle 80% of its filled states, over all its element's atoms, and its marks are the means around their 10% and 90% points. Its count includes its share of the bonds, so a formally empty shell has one too.", "Energies are from the valence-band top, and states are counted down to −12 eV, or −17 for La 5d, Te 5s, Te 5p and S 3p. A shell may have gaps between its marks, so its centre is a mean and needn't be a level. Weight in a distant band can pull a mark far out, and the centre too.", "The shares of the highest filled and the lowest empty state are means over any states that are degenerate with them. Those within 0.3 eV can differ, since a flatter band nearby can outweigh that state.", "The rest of the states lies in shells that aren't named, such as most elements' outer s, or in no orbital, as between the atoms. Most metals' empty p shells aren't projected on, so their neighbours' counts and shares take in part of that weight.", "The empty d shell of Sr is projected on for the shares, and not for the counts.", "The d shells of Sr and La are wide enough to take in part of the neighbours' states, so their weight in the filled states can be too high.", "The f shell of La is empty in the free atom, so its count is mixed in from other states, and its weight in the filled states depends much on the projection.", "r²SCAN puts the empty f levels of La too low, so their share of the lowest empty states can be too high.", "These states are calculated without spin–orbit coupling, which would split Te 5p.", "The remaining notes are on the crystal's structure and ground state.", "r²SCAN+rVV10 puts Cu's and Ag's filled d levels too high, so such a compound's gap is typically 0.6 to 1.1 eV too narrow, and can close."], "values": {"filled_shells": {"Ag 4d": {"electrons_per_atom": 9.8, "centre_eV": -4.31, "lower_mark_eV": -4.8, "upper_mark_eV": -2.0}, "La 5d": {"electrons_per_atom": 1.9, "centre_eV": null, "lower_mark_eV": null, "upper_mark_eV": -1.3}, "La 4f": {"electrons_per_atom": 0.2, "centre_eV": -1.62, "lower_mark_eV": -3.7, "upper_mark_eV": -0.6}, "Te 5s": {"electrons_per_atom": 1.8, "centre_eV": -10.72, "lower_mark_eV": -10.9, "upper_mark_eV": -8.9}, "Te 5p": {"electrons_per_atom": 4.9, "centre_eV": -2.09, "lower_mark_eV": -4.4, "upper_mark_eV": -0.6}, "S 3p": {"electrons_per_atom": 5.0, "centre_eV": -2.49, "lower_mark_eV": -4.3, "upper_mark_eV": -1.2}}, "shares_within_0.3_eV_of_the_valence_band_top_percent": {"Te 5p": 66, "Ag 4d": 13, "S 3p": 8, "Sr 4d": 5, "La 5d": 3, "La 4f": 2, "the rest": 2}, "shares_within_0.3_eV_of_the_conduction_band_bottom_percent": {"La 5d": 57, "Sr 4d": 26, "S 3p": 5, "La 4f": 3, "Ag 4d": 2, "Te 5p": 1, "the rest": 7}, "shares_of_the_highest_filled_state_percent": {"Te 5p": 74, "Ag 4d": 14, "Sr 4d": 4, "S 3p": 4, "La 4f": 3, "the rest": 2}, "shares_of_the_lowest_empty_state_percent": {"La 5d": 56, "Sr 4d": 29, "S 3p": 4, "Ag 4d": 3, "the rest": 7}}, "structure": {"cell": {"a": 4.2, "b": 14.276, "c": 11.504}, "sites": [["Ag", "4c", 0, 0.4872, 0.25], ["Sr", "4c", 0, 0.7898, 0.25], ["La", "4a", 0, 0, 0], ["Te", "4c", 0, 0.1123, 0.25], ["S", "8f", 0, 0.3748, 0.0802]], "relaxed_in": "r²SCAN+rVV10", "starting_structure": "a calculated one from the Open Quantum Materials Database"}, "ground_state": {"method": "r²SCAN+rVV10", "program": "our DFT code", "energy_above_hull_meV_per_atom": 128, "magnetic_order": "none"}, "notes_on_the_results": {"notes": ["Part of La 5d lies far down, among the s bands, which pull its lower mark down to −10.8 eV, and can pull its centre too, which comes out at −3.35 eV, so neither is given as a value."]}, "run_times": {"this_property": ["Our DFT code, r²SCAN+rVV10 single point with density of states, 2 runs (12 atoms, 108 k-points, 980-point k-mesh for the density of states): 34 to 41 s each on 16 vCPUs (AMD EPYC).", "Of these, the runs added for the analysis of the shells (methods run: r²SCAN+rVV10) used 9.1 vCPU-minutes.", "Of these, the runs added for the analysis of the band edges (methods run: r²SCAN+rVV10) used 11 vCPU-minutes.", "A calculation may also rest on runs that weren't added for it."]}}